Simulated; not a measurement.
{"formula": "Mg0.5Zn0.5Te", "space_group": "P6_3mc", "property": "random alloy", "of": {"alloy": "Mg1-xZnxTe", "x": 0.5}, "method": {"name": "r²SCAN+rVV10 on a special quasirandom cell of 88 atoms, at 0 K and without the entropy of mixing; the gap is HSE06's without spin–orbit coupling, self-consistent on one k-point, plus what a dense mesh adds in the end members, and with degenerate band edges averaged", "program": "The DFT code, and icet 4.0 for the arrangement", "known_error": "In our tests on 14 alloys of tetrahedral semiconductors, the gap (with spin–orbit coupling, where that was calculated) was on average 0.2 eV narrower than the measured one (mostly at low temperature); outside the nitrides the bowing was on average 0.1 eV off, and usually too small; and six alloys' interaction parameters lay on average 0.03 eV from those fitted to phase diagrams, usually above."}, "notes": ["The gap with spin–orbit coupling is HSE06's, less the 0.27 eV that the coupling takes from the end members' gaps in r²SCAN+rVV10, in proportion.", "Among measured and predicted phases the hull is of MgTe (P6_3mc) and ZnTe (F-43m), and lies 3 meV per atom below the end members in this structure, from which the mixing energy is taken.", "The distances are means over each shared site's 4 nearest atoms.", "The formation energy is relative to hcp Zn, hcp Mg and trigonal Te."], "structure": {"cell": {"a": 4.422, "c": 7.251}, "sites": [[{"Mg": 0.5, "Zn": 0.5}, "2b", "1/3", "2/3", 0], ["Te", "2b", "1/3", "2/3", 0.3745]], "relaxed_in": "r²SCAN+rVV10", "starting_structure": "one between the relaxed MgTe and ZnTe, both begun in the structure of MgTe, which is a measured one from the Crystallography Open Database"}, "values": {"band_gap_eV": 2.68, "band_gap_with_spin_orbit_eV": 2.41, "gap_type": "direct", "valence_top_at": "Γ", "conduction_bottom_at": "Γ", "bowing_at_this_x_eV": 0.73, "end_members_gaps_in_this_structure_eV": {"MgTe": 3.38, "ZnTe": 2.35}, "mixing_energy_meV_per_atom": 15.9, "interaction_parameter_eV_per_shared_site": 0.127, "formation_energy_eV_per_atom": -0.763, "density_g_per_cm3": 4.66, "volume_Å3_per_atom": 30.7, "volume_above_vegards_law_percent": 0.0, "mean_nearest_neighbour_distances_Å": {"Mg–Te": 2.77, "Zn–Te": 2.65}}, "ground_state": {"method": "r²SCAN+rVV10", "program": "dft", "energy_above_hull_meV_per_atom": 19}, "notes_on_the_results": {"notes": ["The structure is the supercell's average, in MgTe's symmetry, and the atoms lie up to 0.20 Å from its sites. A learned potential took the relaxation's first steps, and DFT finished it.", "Another structure of this formula, one from Alexandria in space group I-42d, lies 3 meV per atom below the crystal, which counts as a tie, and has nearly the same volume."]}, "run_times": {"this_property": ["r²SCAN+rVV10 single point, 7 runs (4 atoms): from 4 s (75 k-points) to 11 s (176 k-points) on 4 vCPUs, summing to 51 s.", "r²SCAN+rVV10 relaxation, 2 runs (4 atoms): 7 s (75 k-points, 4 steps) and 8 s (108 k-points, 5 steps) on 4 vCPUs (AMD EPYC).", "r²SCAN+rVV10 relaxation (88 atoms, 2×2×2 k-mesh, 4 steps): 2.6 min on 16 vCPUs (AMD EPYC).", "r²SCAN+rVV10 single point with band energies, 6 runs (4 atoms): from 4 s (75 k-points, bands at 3 k-points) to 14 s (75 k-points, bands at 60 k-points) on 4 vCPUs, summing to 46 s.", "r²SCAN+rVV10 single point with band energies (88 atoms, 1 k-point, bands at 1 k-point): 33 s on 16 vCPUs (AMD EPYC).", "r²SCAN+rVV10+SOC single point with band energies, 3 runs (4 atoms): from 8 s (75 k-points, bands at 9 k-points) to 11 s (22 k-points, bands at 4 k-points) on 4 vCPUs, summing to 28 s.", "r²SCAN+rVV10+SOC single point with band energies (4 atoms, 75 k-points, with a search for the band edges over many further k-points): 5 s on 16 vCPUs (AMD EPYC).", "The learned potential PET-MAD, first guess at the structure, which DFT may not use (4 atoms): 12 s on 4 vCPUs (AMD EPYC).", "The learned potential PET-MAD, relaxations of the shaken end members, with the choice of their supercell (88 atoms): 53 s on 4 vCPUs (AMD EPYC).", "HSE06 single point with band energies, 4 runs (4 atoms, bands at 4 k-points): from 11 s (48 k-points) to 20 s (22 k-points) on 16 vCPUs (AMD EPYC), summing to 69 s.", "icet and the learned potential PET-MAD, search for a special quasirandom structure, and its relaxation to start DFT from (88 atoms): 46 s on 4 vCPUs (AMD EPYC).", "HSE06 single point with unfolded bands (88 atoms, 1 k-point, bands at 1 k-point): 17 min on 32 vCPUs (AMD EPYC).", "Together these used 10 vCPU-hours.", "Of these, the runs added for a random alloy's supercell (methods run: r²SCAN+rVV10, a learned potential, HSE06, r²SCAN+rVV10+SOC) used 10 vCPU-hours.", "A calculation may also rest on runs that weren't added for it.", "Its runs, timed or not, include those on its pure end members."]}}